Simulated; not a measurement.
{"formula": "C8H12NO5PS2", "space_group": "P2_1/m", "property": "Bader charges", "method": {"name": "r²SCAN+rVV10, with Bader's analysis of the density", "program": "our DFT code", "known_error": "In our tests on over 100 crystals, our DFT code's and VASP's mean charges of an element differed by 0.01 e in the median, and by about 0.3 e at most, in perchlorates, where our DFT code's match a calculation with all the electrons."}, "notes": ["Sites are numbered by element in the order of the structure's list, and are given only where an element's atoms differ by 0.05 e or more.", "A Bader charge is not an oxidation state: in a salt it's usually smaller, and in an alloy it also counts how the atoms share the space.", "Our own script averages the atoms' charges, and gives any maximum of the density on a bond between two like atoms of a non-metal or metalloid to those atoms.", "The remaining notes are on the crystal's structure and ground state.", "In a crystal of molecules, the gap in r²SCAN+rVV10 was typically 35 to 45% narrower than by G₀W₀ in our tests."], "values": {"mean_charges_e": {"C": 0.14, "H": 0.14, "P": 3.4, "O": -1.39, "N": -1.41, "S": 1.06}, "charges_of_unlike_sites_e": {"C1": 0.43, "C2": -0.2, "C3": 0.02, "C4": 0.01, "C5": 0.41, "H1": 0.1, "H2": 0.06, "H3": 0.09, "H4": 0.48, "H5": 0.06, "H6": 0.07, "S1": 3.2, "S2": -1.08}, "mean_basin_volumes_Å3": {"C": 10.1, "H": 5.8, "P": 4.5, "O": 15.5, "N": 17.3, "S": 20.5}}, "structure": {"cell": {"a": 6.434, "b": 8.425, "c": 11.624, "beta": 107.83}, "sites": [["C", "2e", 0.0933, 0.25, 0.2908], ["C", "2e", 0.2329, 0.25, 0.0905], ["C", "4f", 0.1241, 0.1059, 0.2405], ["C", "4f", 0.195, 0.106, 0.1392], ["C", "4f", 0.3321, 0.0494, 0.6517], ["H", "4f", 0.0941, -0.0041, 0.2808], ["H", "4f", 0.1718, 0.1047, 0.6323], ["H", "4f", 0.2221, -0.0049, 0.0987], ["H", "4f", 0.3297, 0.6487, 0.9235], ["H", "4f", 0.4501, 0.1128, 0.7241], ["H", "4f", 0.384, 0.0464, 0.571], ["P", "2e", 0.7807, 0.25, 0.39], ["O", "2e", 0.0343, 0.25, 0.3968], ["O", "4f", 0.2919, 0.102, 0.9071], ["O", "4f", 0.3259, 0.6095, 0.697], ["N", "2e", 0.6139, 0.25, 0.0292], ["S", "2e", 0.3489, 0.25, 0.9713], ["S", "2e", 0.7529, 0.25, 0.5496]], "relaxed_in": "r²SCAN+rVV10", "starting_structure": "a measured one from the Crystallography Open Database"}, "ground_state": {"method": "r²SCAN+rVV10", "program": "our DFT code", "energy_above_hull_meV_per_atom": 250, "magnetic_order": "none"}, "notes_on_the_results": {"notes": ["The basins leave out 3% of the cell, where the density is under 0.001 electrons per bohr³.", "The remaining notes are on the crystal's structure and ground state.", "Its volume ends 8% smaller than in the measured structure from which it began. The calculation leaves out thermal and zero-point expansion."]}, "run_times": {"this_property": ["Our DFT code, r²SCAN+rVV10 single point with Bader charges (58 atoms, 72 k-points): 32 s on 16 vCPUs (AMD EPYC)."]}}